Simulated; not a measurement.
{"formula": "BiB3O6", "space_group": "C2", "property": "the electronic and static permittivities, Born charges and optical vibrations at Γ", "method": {"name": "the dielectric response, starting from the crystal as relaxed in r²SCAN0", "program": "our DFT code", "run_in": "r²SCAN0", "as_run": ["Our DFT code calculated the response to a field and the vibrations at Γ by perturbation theory in r²SCAN0, for the relaxed crystal. The force constants come from a coarser k-mesh than usual, and are corrected by the change that r²SCAN shows between the two."], "by_quantity": ["birefringence: r²SCAN0, of the electrons alone, at long wavelengths; in size", "refractive index: r²SCAN0, of the electrons alone, at long wavelengths"], "in_general": "Perturbation theory gives the electronic permittivity and, except in most magnets, the Born charges. Where it can't take the ground state's functional, another stands in. Harmonic vibrations give the ions' part. Against measurements, r²SCAN's electronic permittivity was typically 5% off (HSE06's 2%), at worst 31% high or 66% low, and the top frequency 3%. Across 120 crystals, r²SCAN's static permittivity was typically 4% off below 20, and 21% above. Our DFT code gives the electrons' response and force constants. A repeat uses VASP. Our own scripts take slopes where runs give only forces or Berry phases, impose symmetry and sum rules, find the modes, and apply Gonze and Lee's formulas."}, "notes": ["Our DFT code calculated the response to a field and the vibrations at Γ by perturbation theory in r²SCAN0, for the relaxed crystal. The force constants come from a coarser k-mesh than usual, and are corrected by the change that r²SCAN shows between the two."], "structure": {"cell": {"a": 7.05, "b": 5.055, "c": 6.503, "beta": 105.38}, "sites": [["Bi", "2a", 0, 0, 0], ["B", "2b", 0, 0.7175, 0.5], ["B", "4c", 0.2483, 0.5606, 0.3052], ["O", "4c", 0.0928, 0.8921, 0.6833], ["O", "4c", 0.1481, 0.5516, 0.4525], ["O", "4c", 0.2064, 0.7052, 0.1226]], "relaxed_in": "r²SCAN0", "starting_structure": "a measured one from the Crystallography Open Database"}, "values": {"electronic_permittivity": 3.09, "static_permittivity": 8.2, "refractive_index": 1.758, "birefringence": 0.142, "lowest_optical_vibration_at_Γ_in_cm⁻¹": 138, "highest_vibration_at_Γ_without_the_longitudinal_shift_in_cm⁻¹": 1517, "highest_vibration_at_Γ_with_the_longitudinal_shift_in_cm⁻¹": 1573}, "notes_on_the_results": {"notes": ["Electronic permittivity ε∞, with the ions held: 2.90 along b, and from 2.97 to 3.41 in the plane of a and c, with a mean of 3.09. Well below the gap and above the vibrations, the mean gives a refractive index of 1.758, and the birefringence is 0.142.", "Born charges in e, as means over directions: Bi +4.11 (principal values +3.51, +3.65 and +5.18), B1 +2.82 (principal values +2.59, +2.74 and +3.14), B2 +2.27 (principal values +1.00, +2.77 and +3.03), O1 −2.02 (principal values −2.86, −2.34 and −0.86), O2 −1.75 (principal values −2.94, −1.36 and −0.95), O3 −1.97 (principal values −3.30, −1.83 and −0.76).", "Static permittivity, with the ions free and the cell held: 5.29 along b, and from 6.63 to 12.7 in the plane of a and c, with a mean of 8.19. Of the 5.10 that the ions add to the mean, 1.25 comes from the vibration at 138 cm⁻¹ (kinetic energy 53% O, 32% Bi and 15% B), 0.96 from that at 172 cm⁻¹ (63% O and 27% Bi) and 0.87 from that at 145 cm⁻¹ (77% O, 13% Bi and 11% B). The polar vibrations' mean frequency, weighted by what each adds and taken over inverse squares, is 184 cm⁻¹.", "Optical vibrations at Γ, without the longitudinal shift, run from 138 to 1517 cm⁻¹, and number 27. The lowest one's kinetic energy is 53% O, 32% Bi and 15% B, and the highest one's 68% B and 32% O. With the field that a long polar wave brings, the highest frequency in any direction is 1573 cm⁻¹."]}, "run_times": {"this_calculation": ["Our DFT code, r²SCAN0 DFPT Γ-point phonons with their ground state (10 atoms, 48 k-points): 21 min on 16 vCPUs (Intel Xeon).", "Our DFT code, r²SCAN DFPT Γ-point phonons with their ground state, 2 runs (10 atoms): 68 s (48 k-points) and 70 s (96 k-points) on 16 vCPUs (AMD EPYC).", "Our DFT code, r²SCAN0 single point (10 atoms, 30 k-points): 25 s on 16 vCPUs (Intel Xeon).", "Our DFT code, r²SCAN0 DFPT permittivity and Born charges with their ground state, 2 runs (10 atoms): 3.0 min (108 k-points) and 5.3 min (30 k-points) on 16 vCPUs.", "Together these used 8.5 vCPU-hours."]}}